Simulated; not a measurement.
{"formula": "Y2Si(PO4)2(P2O7)", "space_group": "P2_12_12", "property": "refractive index and optical absorption", "method": {"name": "r²SCAN by independent particles, moved to HSE06's gap, without excitons, local fields, phonons or spin–orbit coupling", "program": "dft", "known_error": "In our tests on 54 crystals with direct gaps over 1.2 eV, it missed the refractive index measured below the gap by 3% on average, while Abbe numbers were about a quarter too high, and absorption near the edge was often only half the measured."}, "notes": ["The onsets share the error of HSE06's gap. In our tests on 19 crystals other than halides to which it gave over 6 eV, HSE06 missed the measured gap, mostly an edge of absorption, by 0.65 eV on average, and was usually too narrow.", "The remaining notes are on the crystal's structure and ground state.", "A crystal with this formula and space group has been made, but this one began from another, predicted structure, and needn't have the same arrangement of atoms.", "The gap in r²SCAN is typically 20 to 30% too narrow, by our tests."], "structure": {"cell": {"a": 7.007, "b": 16.355, "c": 5.46}, "sites": [["Y", "4c", 0.0938, 0.2837, 0.1324], ["Si", "2a", 0, 0, 0.5374], ["P", "4c", 0.088, 0.1692, 0.686], ["P", "4c", 0.1349, 0.4273, 0.6508], ["O", "2b", 0, 0.5, 0.5705], ["O", "4c", 0.0773, 0.7922, 0.8308], ["O", "4c", 0.0718, 0.0726, 0.7177], ["O", "4c", 0.0931, 0.3982, 0.9035], ["O", "4c", 0.087, 0.1856, 0.4152], ["O", "4c", 0.1225, 0.3655, 0.4514], ["O", "4c", 0.1645, 0.97, 0.3504], ["O", "4c", 0.2354, 0.6986, 0.1749]], "relaxed_in": "r²SCAN", "starting_structure": "a calculated one from the Open Quantum Materials Database"}, "values": {"refractive_index_at_long_wavelengths": 1.57, "electronic_permittivity": 2.47, "refractive_index_at_589_nm": 1.58, "refractive_index_at_589_nm_by_polarisation": {"along a": 1.56, "along b": 1.58, "along c": 1.61}, "birefringence_at_long_wavelengths": 0.04, "birefringence_at_589_nm": 0.041, "abbe_number": 75, "onset_of_direct_absorption_at_1_per_μm_eV": 8.36, "onset_above_band_gap_eV": 0.8, "onset_of_direct_absorption_at_10_per_μm_eV": 8.53, "direct_absorption_at_589_nm_per_μm": 0, "efficiency_of_an_ideal_solar_cell_0.5_μm_thick_by_direct_absorption_percent": 0.0}, "ground_state": {"method": "r²SCAN", "program": "dft", "energy_above_hull_meV_per_atom": 11, "magnetic_order": "none"}, "notes_on_the_results": {"notes": ["Every transition is moved up by 1.15 eV, which makes the least direct gap 7.72 eV, as in HSE06. The band gap in HSE06 is 7.56 eV, and without phonons nothing is absorbed between the two.", "The transition across r²SCAN's least direct gap, at Γ, is weak: its Kane energy 2|p|²/m is 0.04 eV, as a mean over polarisations (0.04 along a, 0.06 along b and 0.03 along c). That is summed over the 4 transitions within about 0.03 eV of the lowest. The first transition at that point whose mean Kane energy is 1 eV or more lies 1.09 eV higher.", "Direct absorption that is under 1 per μm, but can still matter in a thick piece, begins at the least direct gap of 7.72 eV.", "Some polarisation reaches 1 per μm at 8.34 eV, and at 8.45 eV all of them do, a spread of 0.12 eV. By axis, it is first reached at 8.35 eV along a, 8.45 eV along b and 8.34 eV along c.", "Up to 15 eV, the mean ε₂, smoothed by 0.1 eV, has peaks of 2.0 at 9.5 eV and 3.0 at 11.7 eV."]}, "run_times": {"this_property": ["HSE06 single point with band energies (44 atoms, 12 k-points, bands at 7 k-points): 69 s on 16 vCPUs (AMD EPYC).", "r²SCAN single point with independent-particle optics (44 atoms, 24 k-points, 307 bands, k·p interpolation between the k-points): 5.3 min on 4 vCPUs (AMD EPYC).", "r²SCAN single point with independent-particle optics (44 atoms, 24 k-points, 1 k-point for the optics, 119 empty bands): 27 s on 16 vCPUs (AMD EPYC).", "Together these used 47 vCPU-minutes."]}}